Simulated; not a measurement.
{"formula": "Y5Ir", "space_group": "C2/m", "property": "magnetic ground state among collinear orders", "method": {"name": "r²SCAN", "program": "dft", "known_error": "On metals with no moment on V to Ni or in an f shell in our tests, it told rightly whether a magnet has a net moment or is an antiferromagnet in 4 of 7, gave moments to 7 of 18 that have no magnetic order, and made weak magnets' moments several times too large. Its competing phases and elements may have used any of our builds. Put on one zero, their energies agreed within 0.13 meV per atom in nine of ten, but about one magnetic run in fifty ended in another state."}, "notes": ["The moments are spins alone, and a site's is that within a sphere whose radius is about 0.4 of its atom's shortest bond.", "A label such as Y1 counts that element's sites, in the structure's order.", "The values with spin–orbit coupling rest on a further run, with no atom moved and the spins started along c. All the others leave it out.", "r²SCAN can give a metal moments that are too large, or that the real one lacks, and can choose the wrong order."], "caution": "Some of these results are doubtful; see the notes after them.", "structure": {"cell": {"a": 12.282, "b": 3.627, "c": 8.502, "beta": 112.7}, "sites": [["Y", "2a", 0, 0, 0], ["Y", "4i", 0.3346, 0, 0.2141], ["Y", "4i", 0.3711, 0, 0.6219], ["Ir", "2c", 0, 0, 0.5]], "relaxed_in": "r²SCAN", "starting_structure": "a calculated one from the Alexandria database"}, "values": {"magnetic_order": "antiferromagnetic", "kind_of_order_is_decided_in_this_method": true, "net_moment_μB_per_formula_unit": 0.0, "site_moments_μB": {"Y1": [0.39, -0.39], "Y2": [0.06, -0.06], "Y3": [0.05, -0.05]}, "with_spin_orbit": {"sizes_of_spin_moments_μB": {"Y": {"from": 0.05, "to": 0.38}}}, "without_it_on_the_same_k_points": {"sizes_of_spin_moments_μB": {"Y": {"from": 0.05, "to": 0.38}}}, "list_of_orders": [{"order": "the ground state's order (spins opposed in all of the Y1–Y1 pairs at 6.40 Å)", "energy_meV_per_magnetic_atom": -33}, {"order": "spins opposed in all of the Y2–Y2 pairs at 5.02 Å and none of the Y1–Y1 pairs at 6.40 Å", "energy_meV_per_magnetic_atom": -5.4}, {"order": "parallel spins", "energy_meV_per_magnetic_atom": 0}]}, "ground_state": {"method": "r²SCAN", "program": "dft", "energy_above_hull_meV_per_atom": 98}, "notes_on_the_results": {"notes": ["By their coarse meshes of k-points, the list's energies can be several meV off.", "Spins are parallel out to 3.63 Å, and opposed in all of the Y1–Y1 pairs at 6.40 Å and in none at 7.25 Å. The spins form alternating (100) layers, 5.7 Å apart.", "This is the lowest state found from seven collinear starts. The list's distances and energies, per magnetic atom, are from rougher runs with fewer k-points, on the structure relaxed from parallel spins. With the two compared states relaxed and with the full k-points, this state lies 35 meV per magnetic atom below parallel spins. The list leaves out the state without moments, which lies at +43. The atoms that count as magnetic here are 1/5 of the Y."]}}